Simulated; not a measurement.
{"formula": "Ba3Si2B6O16", "space_group": "P-1", "property": "electronic permittivity and Born charges", "method": {"name": "HSE06 perturbation theory, with the ions held, on the structure from r²SCAN", "program": "dft", "known_error": "In our tests of HSE06 on 19 crystals without moments, the electronic permittivity was typically 2% from the measured one, and at worst 35% too low."}, "notes": ["The indices and the reflectance, at normal incidence, hold well below the gap and above the vibrations, and the polarisability is by Clausius and Mossotti's relation. A single permittivity is a mean over directions, and the single index and the reflectance follow from the mean electronic permittivity. The principal indices are listed lowest first, and the birefringence is their spread.", "Tensors have x along a and y in the plane of a and b, and a Born tensor is that of the atom at its site's listed position, with a row for each direction of the field. An element's sites are numbered in the structure's order.", "The structure's stability wasn't tested in HSE06.", "The remaining notes are on the crystal's structure and ground state.", "The gap in r²SCAN is typically 20 to 30% too narrow, by our tests."], "values": {"electronic_permittivity": 2.82, "refractive_index": 1.68, "principal_refractive_indices": [1.656, 1.688, 1.694], "birefringence": 0.038, "reflectance_below_the_gap": 0.064, "electronic_polarisability_Å3_per_formula_unit": 28.0, "electronic_permittivity_tensor": [[2.85, -0.04, 0.01], [-0.04, 2.75, 0], [0.01, 0, 2.85]], "born_charges_e": [{"site": "Ba1", "mean": 2.71, "tensor": [[2.92, -0.01, 0.02], [0, 2.7, 0.18], [0.04, 0.18, 2.51]]}, {"site": "Ba2", "mean": 2.74, "tensor": [[2.62, -0.04, 0.03], [-0.03, 2.86, -0.11], [0.03, -0.1, 2.73]]}, {"site": "Si", "mean": 3.21, "tensor": [[3.38, -0.3, 0.09], [-0.16, 2.89, 0.08], [0.14, 0.09, 3.34]]}, {"site": "B1", "mean": 2.54, "tensor": [[2.78, 0.06, -0.13], [0.12, 2.27, 0.14], [0, 0.14, 2.56]]}, {"site": "B2", "mean": 2.14, "tensor": [[2.76, -0.36, -0.01], [-0.48, 0.99, -0.23], [0.07, -0.3, 2.65]]}, {"site": "B3", "mean": 2.47, "tensor": [[2.22, 0.02, 0.13], [-0.13, 2.55, 0.09], [-0.11, 0.15, 2.66]]}, {"site": "O1", "mean": -1.89, "tensor": [[-2.59, 0.33, 0.53], [0.24, -1.43, -0.1], [0.53, -0.17, -1.64]]}, {"site": "O2", "mean": -1.85, "tensor": [[-2.32, 0.11, 0.13], [0.23, -1.6, 0.05], [0.07, 0.08, -1.62]]}, {"site": "O3", "mean": -1.78, "tensor": [[-1.81, 0.31, -0.31], [0.33, -1.77, 0.35], [-0.3, 0.36, -1.75]]}, {"site": "O4", "mean": -1.82, "tensor": [[-1.52, 0.37, 0.12], [0.42, -1.55, -0.52], [0.18, -0.5, -2.4]]}, {"site": "O5", "mean": -1.77, "tensor": [[-1.55, -0.01, 0.44], [-0.05, -1.53, -0.3], [0.4, -0.33, -2.22]]}, {"site": "O6", "mean": -1.77, "tensor": [[-1.57, -0.44, -0.16], [-0.4, -2.23, 0.11], [-0.19, 0.11, -1.5]]}, {"site": "O7", "mean": -1.79, "tensor": [[-1.63, 0.16, -0.42], [0.17, -1.4, 0.39], [-0.36, 0.41, -2.34]]}, {"site": "O8", "mean": -1.8, "tensor": [[-2.23, -0.21, -0.44], [-0.27, -1.42, -0.04], [-0.45, -0.03, -1.73]]}]}, "structure": {"cell": {"a": 5.032, "b": 7.572, "c": 8.547, "alpha": 77.17, "beta": 77.73, "gamma": 87.36}, "sites": [["Ba", "1a", 0, 0, 0], ["Ba", "2i", 0.1211, 0.5798, 0.7341], ["Si", "2i", 0.2589, 0.1738, 0.5595], ["B", "2i", 0.3167, 0.7597, 0.296], ["B", "2i", 0.469, 0.3047, 0.9755], ["B", "2i", 0.4787, 0.0916, 0.253], ["O", "2i", 0.0287, 0.7267, 0.3888], ["O", "2i", 0.2003, 0.3242, 0.9943], ["O", "2i", 0.2786, 0.972, 0.6724], ["O", "2i", 0.2847, 0.1783, 0.3665], ["O", "2i", 0.3551, 0.6391, 0.1784], ["O", "2i", 0.3655, 0.9451, 0.2048], ["O", "2i", 0.4041, 0.7715, 0.8954], ["O", "2i", 0.4987, 0.7057, 0.4147]], "relaxed_in": "r²SCAN", "starting_structure": "a measured one from the Crystallography Open Database"}, "ground_state": {"method": "r²SCAN", "program": "dft", "energy_above_hull_meV_per_atom": 0, "magnetic_order": "none"}, "run_times": {"this_property": ["HSE06 single point (27 atoms, 12 k-points): 16 s on 16 vCPUs (AMD EPYC).", "HSE06 DFPT permittivity and Born charges with their ground state (27 atoms, 12 k-points): 5.0 min on 16 vCPUs (AMD EPYC).", "Together these used 84 vCPU-minutes."]}}